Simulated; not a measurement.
{"formula": "Ba2SnO4", "space_group": "I4/mmm", "property": "Seebeck coefficient against doping and temperature", "of": {"carriers": "holes"}, "method": {"name": "Boltzmann equation at a constant relaxation time, on r²SCAN's bands with spin–orbit coupling", "program": "The DFT code and BoltzTraP2 26.3.1", "known_error": "In our only tests with gaps over 1 eV in r²SCAN, on three oxides and TiCoSb, whose gaps reach 2.2 eV, it fell short of all 14 measured coefficients, typically by a third."}, "notes": ["BoltzTraP2 interpolated the bands from 158 k-points that symmetry leaves distinct, and misses further points near the edges by about 1 meV.", "Each mass is that of one parabolic band with as many holes and the same conductivity or Seebeck coefficient.", "The values without an axis are for grains of all orientations side by side.", "While one sign of carrier conducts, the coefficient depends on how the relaxation time changes with energy, and not on its length. The second set of values has scattering in proportion to the density of states, which in doped crystals missed measurements by more, nearly always falling short, and sometimes had the wrong sign.", "Doping only moves the Fermi level in the static crystal's bands, which is crude at 10²¹ per cm³. Phonon drag and polarons are left out, and whether the crystal can be so doped or so heated isn't calculated.", "The remaining notes are on the crystal's structure and ground state.", "The gap in r²SCAN is typically 20 to 30% too narrow, by our tests."], "caution": "Some of these results are doubtful; see the notes after them.", "structure": {"cell": {"a": 4.159, "c": 13.311}, "sites": [["Ba", "4e", 0, 0, 0.3538], ["Sn", "2a", 0, 0, 0], ["O", "4c", 0, 0.5, 0], ["O", "4e", 0, 0, 0.1552]], "relaxed_in": "r²SCAN", "starting_structure": "a measured one from the Crystallography Open Database"}, "values": {"net_doping_per_cm3": [1e+18, 1e+19, 1e+20, 1e+21], "seebeck_coefficient_microvolt_per_K": {"300 K": [726, 528, 332, 152], "600 K": [806, 608, 410, 215], "900 K": [857, 659, 461, 265]}, "seebeck_coefficient_with_scattering_by_density_of_states_microvolt_per_K": {"300 K": [650, 452, 258, 88], "600 K": [746, 548, 350, 160], "900 K": [803, 605, 407, 213]}, "seebeck_coefficient_by_axis_microvolt_per_K": {"a": {"300 K": [724, 526, 330, 149], "600 K": [809, 611, 413, 220], "900 K": [872, 674, 476, 282]}, "c": {"300 K": [728, 530, 334, 155], "600 K": [803, 605, 407, 211], "900 K": [837, 639, 440, 242]}}, "conductivity_over_relaxation_time_1e18_per_ohm_m_s": {"300 K": [0.013, 0.13, 1.3, 12], "600 K": [0.0087, 0.087, 0.86, 8.0], "900 K": [0.0063, 0.063, 0.63, 6.0]}, "conductivity_over_relaxation_time_by_axis_1e18_per_ohm_m_s": {"a": {"300 K": [0.01, 0.1, 1.0, 9.4], "600 K": [0.0071, 0.071, 0.7, 6.5], "900 K": [0.0054, 0.054, 0.54, 5.1]}, "c": {"300 K": [0.017, 0.17, 1.7, 16], "600 K": [0.012, 0.12, 1.2, 11], "900 K": [0.0083, 0.083, 0.82, 7.7]}}, "fermi_level_below_the_valence_band_top_eV": {"300 K": [-0.15, -0.09, -0.03, 0.04], "600 K": [-0.37, -0.25, -0.13, -0.01], "900 K": [-0.62, -0.44, -0.26, -0.07]}, "conductivity_mass_in_electron_masses": {"300 K": [2.2, 2.2, 2.2, 2.4], "600 K": [3.2, 3.2, 3.3, 3.5], "900 K": [4.4, 4.4, 4.5, 4.7]}, "seebeck_mass_in_electron_masses": {"300 K": [6.1, 6.1, 6.1, 6.2], "600 K": [5.6, 5.6, 5.6, 5.5], "900 K": [5.6, 5.6, 5.6, 5.5]}, "highest_power_factor_over_relaxation_time_1e10_W_per_m_K2_s": {"300 K": 27, "600 K": 37, "900 K": 42}, "doping_at_that_power_factor_per_cm3": {"300 K": 9e+20, "600 K": 1e+21, "900 K": 1e+21}, "seebeck_coefficient_at_that_power_factor_microvolt_per_K": {"300 K": 157, "600 K": 215, "900 K": 265}, "gap_of_these_bands_eV": 3.45}, "ground_state": {"method": "r²SCAN", "program": "dft", "energy_above_hull_meV_per_atom": 0, "magnetic_order": "none"}, "notes_on_the_results": {"notes": ["The bands have a gap of 3.45 eV, against a gap of 3.45 eV without spin–orbit coupling.", "Within 0.3 eV of their top, the valence bands have maxima at a point near k = (0.31, 0, 0) (4 valleys), at the zone-boundary point k = (0.5, 0.5, 0) (2 valleys, 0.03 eV lower), at the zone-boundary point k = (0, 0, 1) (one valley, 0.17 eV lower), at the zone-boundary point k = (0.5, 0.5, 0.5) (2 valleys, 0.21 eV lower) and further off at other points. Here k is in the reciprocal axes of the conventional cell. Valleys with a barrier of under 15 meV between them count as one.", "The highest power factor is sought among the dopings of 10¹⁷ to 10²¹ per cm³ that give the coefficient the carriers' own sign, and leave the Fermi level within 0.5 eV of the gap. At 600 and 900 K it is still rising at one of those limits."]}, "run_times": {"this_property": ["r²SCAN+SOC single point with band energies, 2 runs (7 atoms, 72 k-points): 12 s (bands at 48 k-points) and 21 s (bands at 131 k-points) on 16 vCPUs.", "r²SCAN+SOC single point with band energies (7 atoms, 72 k-points, bands at 19 k-points): 24 s on 4 vCPUs (Intel Xeon).", "BoltzTraP2, band interpolation and Boltzmann transport (7 atoms, 9 bands, 158 irreducible k-points): 6 s on 4 vCPUs (AMD EPYC).", "BoltzTraP2, band interpolation and search for valleys (7 atoms, 9 bands, 158 irreducible k-points): 4 s on 4 vCPUs (AMD EPYC).", "Together these used 11 vCPU-minutes."]}}